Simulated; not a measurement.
{"formula": "BeSiN2", "space_group": "Pna2_1", "property": "point defect", "of": {"defect": "Al on Be's site"}, "method": {"name": "r²SCAN supercell at one k-point, searched from several starting structures in PBEsol, corrected for its size, and set against HSE06's band edges", "program": "VASP 6.6.1, with our DFT code for the band edges and the permittivity, and pydefect 0.10.1 for the correction", "known_error": "Twenty donors' levels were 0.15 eV from measured ones on average, but the seven deeper than 0.1 eV were 0.4 off and the worst 1.4; formation energies were 0.5 eV off for Schottky and Frenkel pairs, nearly all in halides, and a like calculation of neutral oxygen vacancies was 0.8 eV off."}, "notes": ["Charges from +1 to −1 were calculated, in a supercell of 128 atoms whose images lie 11.0 Å apart. There, at one mean-value k-point, away from Γ, VASP relaxed eight defect structures with PBEsol, and then, with r²SCAN, the best at each charge that the defect held. A relaxation stops, often at its first step in the second functional, once it is predicted to gain under 4 meV more in the first or 8 meV in the second, and that gain is counted. One that runs out of steps may have up to 50 meV left. The size correction (after Kumagai and Oba) uses a static permittivity of 8.0 to 9.1 by axis.", "The remaining notes are on the crystal's structure and ground state.", "The gap in r²SCAN is typically 20 to 30% too narrow, by our tests."], "caution": "Some of these results are doubtful; see the notes after them.", "structure": {"cell": {"a": 4.971, "b": 5.741, "c": 4.673}, "sites": [["Be", "4a", 0.083, 0.1253, 0], ["Si", "4a", 0.0851, 0.6251, -0.0003], ["N", "4a", 0.0847, 0.1281, 0.3795], ["N", "4a", 0.0791, 0.6221, 0.374]], "relaxed_in": "r²SCAN", "starting_structure": "a measured one from the Crystallography Open Database"}, "values": {"host_band_gap_eV": 6.5, "stable_charges": [1, -1], "further_charges_may_be_stable": true, "transition_levels": [{"charges": "+1/-1", "above_valence_band_eV": 5.67, "below_conduction_band_eV": 0.83}], "formation_energy_with_fermi_level_at_valence_band_top_eV": {"+1": -2.88, "0": 2.81, "-1": 8.46}, "formation_energy_with_fermi_level_in_mid_gap_eV": 0.37, "growth_for_these_energies": {"favours_the_defect": "most", "chemical_potentials_from_elements_at_0_K_eV": {"Al": -1.02, "Be": -1.11}, "in_equilibrium_with": ["elemental Si", "solid Si₃N₄ from the Materials Project", "solid AlN from the Materials Project"]}, "capture_of_a_carrier": {"charge_before": -1, "captures": "hole", "zero_phonon_line_eV": 5.65, "relaxation_energy_eV": 1.62, "mean_phonon_energy_meV": 90, "huang_rhys_factor": 17.9, "classical_barrier_to_nonradiative_capture_eV": 2.52, "emission_peak_if_radiative_eV": 4.03, "emission_width_at_300_K_eV": 0.93}}, "ground_state": {"method": "r²SCAN", "program": "our DFT code", "energy_above_hull_meV_per_atom": 0, "magnetic_order": "none"}, "notes_on_the_results": {"notes": ["Aligned by the mean electrostatic potential, HSE06's valence-band top lies 0.68 eV below r²SCAN's, and its conduction-band bottom 0.02 eV above r²SCAN's, whose gap is 5.80 eV with the supercell's settings. Unless it is said below, a deep level stays put while those edges move, so its depth changes by that edge's shift.", "The level (+1/−1) takes more than one electron at once, but there the charge 0 lies 0.02 eV higher, so near that a negative U isn't shown.", "At a charge of +1, it has 4 N at 1.84 Å, where Be had 4 N at 1.77 Å. At a charge of −1, it has 4 N at 1.85 to 1.99 Å, where Be had 4 N at 1.77 Å.", "At a charge of −1 the defect can capture a hole from the valence-band top, which frees 5.65 eV. The atoms then move, by 1.4 amu^½ Å in mass-weighted distance, and give 1.62 eV to phonons, so the emission peaks at 4.03 eV. Of that relaxation, 0.22 eV is the correction for the cell's size, mostly for the ions' polarisation beyond it. The motion and its forces are only those within the cell. By the forces that set off that motion, the phonons' mean energy is 90 meV, and so the Huang–Rhys factor is 18. That makes the band 0.90 eV wide at half its height in the cold, and 0.93 eV at 300 K. The two states' parabolas cross 2.5 eV up, which is the classical barrier to capture without light. Any error in HSE06's gap passes into these energies. This capture is at the level (0/−1), 5.65 eV above the valence-band top and 0.85 eV below the conduction-band bottom. That isn't among the levels above, since the state at a charge of 0 misses being stable by 0.02 eV where it comes nearest. In that state, with one unpaired electron and 66% of the atoms' spin on three N, two Si and one Al, it has 4 N at 1.84 to 1.92 Å, where Be had 4 N at 1.77 Å. Stiff modes rule the phonons' mean energy, so the Huang–Rhys factor is a lower bound. The hole is taken from its band's edge, though by this method it first traps itself in this crystal, by 0.15 eV, which would lower the zero-phonon line by as much. In our tests in GaN, this method's emission peaks were 0.15 to 0.9 eV too low.", "N₂ is taken as no richer than at 1000 K and 1 bar, and all else is at 0 K. With the Fermi level less than 2.88 eV above the valence-band top its energy is below zero, so it would form until it had pushed the Fermi level back.", "Only the nearest neighbours are listed, so longer bonds may be left out. HSE06 often makes so wide a gap too narrow, by a few tenths of an eV or, in the widest, by over 2 eV, so levels may lie further from one edge or both than is given, and one just inside the true gap may be missed. The edges' error also passes into the formation energies of charged states, and of those with a shallow or localised carrier."]}, "run_times": {"this_property": ["Our DFT code, r²SCAN single point (16 atoms, 72 k-points): 4 s on 4 vCPUs (AMD EPYC).", "Our DFT code, HSE06 single point with band energies (16 atoms, 54 k-points, bands at 3 k-points): 18 s on 16 vCPUs (AMD EPYC).", "Our DFT code, r²SCAN single point with band energies (16 atoms, 180 k-points, bands at 4 k-points): 16 s on 4 vCPUs (AMD EPYC).", "Our DFT code, r²SCAN DFPT Γ-point phonons, permittivity and Born charges with their ground state (16 atoms, 72 k-points, further k-points of its own for the field's response): 11 s on 16 vCPUs (AMD EPYC).", "pydefect, finite-size charge corrections, 8 runs: 2 to 3 s each on 4 vCPUs (Intel Xeon), summing to 18 s.", "Its runs, timed or not, include those on the perfect crystal, and any on an element, but not those behind its hull of competing phases."]}}